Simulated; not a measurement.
{"formula": "Hf4Nb2Al3C3", "space_group": "C2/c", "property": "orbital make-up of the electronic states", "method": {"name": "r²SCAN, with Löwdin's projections of the states", "program": "our DFT code", "known_error": "In our tests on 61 crystals, our DFT code and VASP agreed within 0.05 eV on a centre and 1 point on a share nine times in ten, but another choice of orbitals often changes a share by 10 to 60% of itself, and typically moves a centre by 0.1 eV, or by 0.3 for an early metal's d and 0.7 for a metal's p."}, "notes": ["Our DFT code projects the states on free atoms' orbitals, made orthogonal by Löwdin's method, and our own script averages over energy, so counts and shares are approximate.", "A shell's centre is the mean energy of the middle 80% of its filled states, over all its element's atoms, and its marks are the means around their 10% and 90% points. Its count includes its share of the bonds, so a formally empty shell has one too.", "Energies are from the Fermi level, and states are counted down to −17 eV. A shell may have gaps between its marks, so its centre is a mean and needn't be a level. Weight in a distant band can pull a mark far out, and the centre too.", "Densities of states are of both spins, and are converged to about 5%, except beside narrow peaks and in dips. Those at the Fermi level are averaged over about 0.1 eV, so beside a steep edge they take in its tail.", "The rest of the states lies in shells that aren't named, such as most elements' outer s, or in no orbital, as between the atoms. Most metals' empty p shells aren't projected on, so their neighbours' counts and shares take in part of that weight.", "These states are calculated without spin–orbit coupling, which would split Hf 5d."], "values": {"filled_shells": {"Hf 5d": {"electrons_per_atom": 3.0, "centre_eV": -2.78, "lower_mark_eV": null, "upper_mark_eV": -0.6}, "Nb 4d": {"electrons_per_atom": 4.1, "centre_eV": -2.84, "lower_mark_eV": null, "upper_mark_eV": -0.6}, "Al 3p": {"electrons_per_atom": 2.2, "centre_eV": -2.53, "lower_mark_eV": -6.2, "upper_mark_eV": -0.9}, "C 2p": {"electrons_per_atom": 3.2, "centre_eV": -3.85, "lower_mark_eV": -5.5, "upper_mark_eV": -2.4}}, "states_at_the_fermi_level_per_eV_per_atom": 0.32, "mean_states_per_eV_per_atom_in_ranges_from_the_fermi_level": {"−1.5 to 0 eV": 0.51, "−0.3 to 0 eV": 0.39, "0 to 0.3 eV": 0.3, "0 to 1.5 eV": 0.33}, "shares_at_the_fermi_level_percent": {"Hf 5d": 46, "Nb 4d": 33, "Al 3p": 10, "C 2p": 3, "the rest": 7}, "states_at_the_fermi_level_per_eV_per_atom_of_its_element": {"Hf 5d": 0.45, "Nb 4d": 0.65, "Al 3p": 0.13, "C 2p": 0.044}}, "structure": {"cell": {"a": 9.627, "b": 5.561, "c": 14.499, "beta": 102.78}, "sites": [["Hf", "8f", 0.1139, 0.0809, 0.0915], ["Hf", "8f", 0.2183, 0.0845, 0.4085], ["Nb", "8f", 0.0569, 0.4158, 0.9175], ["Al", "4e", 0, 0.8875, 0.25], ["Al", "8f", 0.152, 0.4312, 0.2493], ["C", "4c", 0.25, 0.25, 0], ["C", "8f", 0.0829, 0.251, 0.5]], "relaxed_in": "r²SCAN", "starting_structure": "a calculated one from the Open Quantum Materials Database"}, "ground_state": {"method": "r²SCAN", "program": "our DFT code", "energy_above_hull_meV_per_atom": 44, "magnetic_order": "none"}, "notes_on_the_results": {"notes": ["Part of Hf 5d lies far down, among the s bands, which pull its lower mark down to −7.8 eV, so that isn't given as a value.", "Part of Nb 4d lies far down, among the s bands, which pull its lower mark down to −7.1 eV, so that isn't given as a value.", "Within 1.5 eV of the Fermi level the density of states, per eV and atom and averaged over about 0.1 eV, is highest (0.86) at −1.30 eV. It stays above half of that from −2.23 to −0.98 eV, which reaches beyond those 1.5 eV. Within 1.5 eV of the Fermi level it is lowest (0.27) at +0.45 eV."]}, "run_times": {"this_property": ["Our DFT code, r²SCAN single point with density of states (24 atoms, 192 k-points, 980-point k-mesh for the density of states): 3.3 min on 16 vCPUs (Intel Xeon)."]}}